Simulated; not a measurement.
{"formula": "BaLa2TiN4", "space_group": "Cmcm", "property": "band gap under pressure", "method": {"name": "r²SCAN, from cells of slightly less and more volume with the shape and atoms relaxed, at 0 K", "program": "dft", "known_error": "In our tests of r²SCAN on nine mostly stiff crystals without moments, the gap's dE/d ln V was on average 1.0 eV from the measured one and its dE/dP 7 meV per GPa, though a soft crystal's error per GPa can be many times that."}, "notes": ["The remaining notes are on the crystal's structure and ground state.", "The gap in r²SCAN is typically 20 to 30% too narrow, by our tests."], "structure": {"cell": {"a": 3.668, "b": 12.77, "c": 12.498}, "sites": [["Ba", "4c", 0, 0.1021, 0.25], ["La", "8f", 0, 0.3705, 0.0391], ["Ti", "4c", 0, 0.8266, 0.25], ["N", "4a", 0, 0, 0], ["N", "4c", 0, 0.3981, 0.25], ["N", "8f", 0, 0.2582, 0.6278]], "relaxed_in": "r²SCAN", "starting_structure": "a calculated one from the Alexandria database"}, "values": {"gap_slope_with_pressure_meV_per_GPa": -20.9, "gap_slope_with_log_volume_eV": 2.2, "least_direct_gap_slope_with_log_volume_eV": 2.13, "hydrostatic_bulk_modulus_GPa": 105}, "ground_state": {"method": "r²SCAN", "program": "dft", "energy_above_hull_meV_per_atom": 35, "band_gap_eV": 1.38, "magnetic_order": "none"}, "notes_on_the_results": {"notes": ["With 2% less and more volume (steps of 0.02 in ln V), and the shape and atoms relaxed, the pressure changes by +2.20 and −2.01 GPa, which is a bulk modulus of 105 GPa. Each 1% of volume changes a by 0.34%, b by 0.37% and c by 0.29%.", "The r²SCAN gap changes by −47 meV when squeezed and by +41 meV when stretched, so dE/d ln V is 2.20 eV and dE/dP is −20.9 meV per GPa.", "The least direct gap changes by −45 meV when squeezed and by +40 meV when stretched, so its dE/d ln V is 2.13 eV and its dE/dP is −20.2 meV per GPa."]}, "run_times": {"this_property": ["r²SCAN relaxation in a fixed cell, 6 runs (16 atoms, 180 k-points): from 12 s (1 step) to 25 s (6 steps) on 16 vCPUs (AMD EPYC), summing to 1.9 min.", "r²SCAN single point with band energies, 3 runs (16 atoms, 40 k-points, bands at 31 k-points): 23 to 24 s each on 4 vCPUs (AMD EPYC), summing to 70 s.", "Together these used 35 vCPU-minutes."]}}